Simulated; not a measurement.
{"fragment": "CH3CHI", "formula": "C2H4I", "covered_by": "(EtCp)*, 4 in the cell, or 2.3 a nm²", "abbreviations": {"EtCp": "ethylcyclopentadienyl, C7H9"}, "face": "Mo(110)", "about": "Part of a network of reactions for the thermal atomic layer deposition of Mo on itself. The slab was cut from the crystal at rev-vdW-DF2's lattice (a = 3.149 Å), and is 6.7 Å thick, with its lowest 50% of atoms held. In rev-vdW-DF2's tests of this slab with Cl, CO and an adatom, a finer k-mesh than the energies' moved an energy of adsorption by up to 0.03 eV (1.5%), a wider cell (where the site was the same) by 0.02 eV (0.8%), and more held layers by 0.02 eV (0.9%), where the percentages are of those energies' mean size. ", "method": "Plane-wave PAW DFT in our DFT code. rev-vdW-DF2 made the structures and vibrations, from starts that learned potentials proposed, and r²SCAN+rVV10, optB88-vdW and RPBE are single points on those structures. optB88-vdW is close kin to rev-vdW-DF2, so their agreement shows little. RPBE has no dispersion, so it binds large fragments too weakly, to the slab and to each other. A star marks what is adsorbed. Energies are electronic, with no zero-point energy unless they say so. PET-MAD ran with D3 dispersion. The slab is Mo100, with its lowest 50 atoms held, in a cell of 1.75 nm² by 25 Å, with a dipole correction. Its k-mesh is 2×2 shifted for structures and 3×3 for energies, which are extrapolated from a Gaussian smearing of 0.2 eV. Each energy had a search for lower electronic states. rev-vdW-DF2's also tested for a magnet, and the other methods have spin only where it found one. In a bond or a structure the slab's atoms are marked (s) and the layer's (l), and z is from the slab's highest atom under the layer alone. Atoms count as bonded within 1.22 times the sum of their covalent radii plus 0.1 Å, and hollows of different stacking aren't told apart. The layer's copies are spectators, and whatever the equation names is added to them. Every structure has that same count, which stay whole on the slab but are arranged anew, and its energy is taken against the layer alone, as its own search arranged it, which needn't be the lowest way. What is added can squeeze the spectators into the rest of a small cell, which can cost more than on a wide face at this coverage. Only a metal atom that is added, bare or in a complex, may bond to spectators, and not if one of its ligands is their like. Any other bond to one counts as another species, and so as another step. Whether such a layer would form, or last at a process's temperature, isn't tested here.", "the_layer_alone_in_rev-vdW-DF2": {"copies_by_their_bonds": {"C to 1 Mo; C to 2 Mo (×4)": 3, "C to 1 Mo (×2); C to 2 Mo; C to 3 Mo (×2)": 1}}, "known_errors": ["Against 9 binding energies of H, O and small molecules on Ru, Rh and Ir, derived from measurements, the mean absolute error was 0.33 eV (29% of the mean size) in rev-vdW-DF2, 0.49 (43%) in r²SCAN+rVV10, 0.33 (29%) in optB88-vdW and 0.29 (25%) in RPBE. In rev-vdW-DF2, all of them were too strong. RPBE's error is mostly that of NH₃ and two alkanes, which it binds too weakly or not at all. In rev-vdW-DF2, 7 differences between them of over 0.2 eV (0.61 on average) were 25% off, and 100% had the right sign. So rev-vdW-DF2 missed our pass mark (0.2 eV and 25%, with differences under 50% off and 85% right in sign). Trends between faces are barely tested. No measured case had a halogen, a precursor or a large ligand, or was on Mo or a compound.", "That check is of clean faces. Among spectators only two values were checked, water's binding among O on Ru and CO's barrier to burning among O on Rh (with 0.44 of a layer, against the measured 0.5), and the mean absolute error was 0.18 eV (20% of the mean size) in rev-vdW-DF2, 0.33 (37%) in r²SCAN+rVV10, 0.18 (21%) in optB88-vdW and 0.27 (30%) in RPBE. These are too few for a pass.", "A lower arrangement may exist. A fragment that is no step's reactant has seldom had such a start.", "Of 161 random states and tops on covered faces, a search twice as long from another seed found one lower by over 0.1 eV for 29 (18%), by 1.12 eV at most, and only a higher one for 25. It found one for 1 of the 2 that had none.", "In 14 random cases with no spin in the narrower cells, VASP's r²SCAN+rVV10 gave the saddles' heights over their two ends within 0.008 eV of this program's on average (1.0% of their mean size), and 0.04 eV at worst."], "search": "The learned potential PET-MAD relaxed 56 starts, and then 80 changes to the lowest. Some were set aside, as it broke up (48 starts); a spectator broke up (5 starts). Another learned potential relaxed the lowest again. DFT relaxed 4 of the proposed structures.", "outcome": "No minimum was found in which it and the layer both stay whole, with no bond between them that would count as another species. In rev-vdW-DF2 the lowest of the starts that broke gave CH3CH* + I*.", "run_times": ["a search for a fragment's layers with the learned potential PET-MAD (244 atoms): 8,285 s on 16 vCPUs (AMD EPYC).", "anneals by molecular dynamics, and relaxations with a learned potential, and not DFT (164 atoms): 132 s on one shared H100.", "relaxations with a learned potential, and not DFT, 2 runs (164 to 171 atoms): 2 s each on one shared H100.", "rev-vdW-DF2 relaxation of a slab in our DFT code, 8 runs (164 to 171 atoms): 325 to 955 s each on 16 vCPUs (AMD EPYC).", "a run of our DFT code that needed more memory (164 atoms): 347 s on 16 vCPUs (AMD EPYC).", "rev-vdW-DF2 single point on a slab in our DFT code, with a search for lower electronic states (164 atoms): 299 s on 32 vCPUs (AMD EPYC).", "a search for a fragment's poses with the learned potential PET-MAD (107 atoms): 420 s on 16 vCPUs (AMD EPYC).", "a search for a fragment's poses among spectators with the learned potential PET-MAD (171 atoms): 966 s on 16 vCPUs (Intel Xeon).", "rev-vdW-DF2 single point on a slab in our DFT code, with a search for lower electronic states, 2 runs (164 atoms): 218 to 1,869 s each on 16 vCPUs (Intel Xeon).", "r²SCAN+rVV10 single point on a slab in our DFT code, with a search for lower electronic states (164 atoms): 633 s on 16 vCPUs (Intel Xeon).", "optB88-vdW single point on a slab in our DFT code, with a search for lower electronic states (164 atoms): 138 s on 16 vCPUs (AMD EPYC).", "RPBE single point on a slab in our DFT code, with a search for lower electronic states (164 atoms): 348 s on 16 vCPUs (Intel Xeon)."]}